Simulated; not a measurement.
{"series": "Competing phases: rutile TiO₂ with 1 M for Ti and 1 O vacancy in 16 formula units, in the lowest arrangement found, stress-free", "what_changes": "M", "about": "These values are gathered from the members' own records, and the series may have further members that aren't given here. A pair of members is compared in the methods that have both. The methods disagree on it if two put it in opposite orders, each by more than any stated margin, and it's otherwise too close to tell if one is within that margin. Signs are counted likewise. A percentage is null where the mean size is within the margin. Agreement between methods doesn't show that they're right.", "quantities": [{"quantity": "the anatase phase's energy over the rutile one's, in meV per formula unit", "methods_and_checks": ["DFT in VASP at 0 K, in small ordered cells, from structures that the learned potential PET-MAD proposed. Each functional has its own relaxations, but for HSE06, which is on the r²SCAN+rVV10 structures. Of the checks against measurements that bear on such cells, r²SCAN+rVV10 passed none and missed 1, as the members' records say. A doped cell is one arrangement in one shape of cell, either of which can decide the sign of a change. Every method here puts undoped anatase, brookite and α-PbO₂-type TiO₂ below rutile, though all three are measured to lie above it."], "members": [{"member": "Ba", "note": "The rutile cell is partly rebuilt, since its framework has 12 bonds that the ideal phase lacks. The anatase cell is partly rebuilt, since its framework has 6 bonds that the ideal phase lacks.", "r²SCAN+rVV10": -1.8, "PBEsol": -50.5, "LDA": -28.3, "HSE06": -82.8}, {"member": "Be", "note": "The rutile cell is partly rebuilt, since its framework has 1 bond that the ideal phase lacks. ", "r²SCAN+rVV10": 28.2, "PBEsol": -21.3, "LDA": 4.0, "HSE06": -51.9}, {"member": "Ca", "note": "The rutile cell ends in another form in PBEsol than in r²SCAN+rVV10 and the LDA, so their values are for different structures, in which some distances differ by about 1.2 Å or more, even at one volume. ", "r²SCAN+rVV10": -26.1, "PBEsol": -83.4, "LDA": -53.2, "HSE06": -118.4}, {"member": "Mg", "r²SCAN+rVV10": 13.4, "PBEsol": -44.2, "LDA": -10.9, "HSE06": -77.2}, {"member": "Pb", "note": "The rutile cell is partly rebuilt, since its framework has 2 bonds that the ideal phase lacks. ", "r²SCAN+rVV10": -5.6, "PBEsol": -55.9, "LDA": -32.0, "HSE06": -85.0}, {"member": "Sr", "note": "The rutile cell is partly rebuilt, since its framework has 2 bonds that the ideal phase lacks. ", "r²SCAN+rVV10": -15.2, "PBEsol": -77.2, "LDA": -41.7, "HSE06": -118.0}, {"member": "Zn", "r²SCAN+rVV10": 28.0, "PBEsol": -30.3, "LDA": 5.5, "HSE06": -68.3}], "agreement": {"margin": 1.5, "all methods": {"on_each_member's_sign": {"agree": 4, "disagree": 3}, "on_each_pair's_order": {"agree": 19, "disagree": 0, "too_close_to_tell": 2}}, "PBEsol against r²SCAN+rVV10": {"on_each_member's_sign": {"agree": 4, "disagree": 3}, "on_each_pair's_order": {"agree": 20, "disagree": 0, "too_close_to_tell": 1}, "mean_difference": -54.8, "mean_absolute_difference_as_percent_of_the_mean_size": 324.3, "mean_absolute_difference_in_changes_between_members_as_percent_of_their_mean_size": 24.2}, "LDA against r²SCAN+rVV10": {"on_each_member's_sign": {"agree": 6, "disagree": 1}, "on_each_pair's_order": {"agree": 20, "disagree": 0, "too_close_to_tell": 1}, "mean_difference": -25.4, "mean_absolute_difference_as_percent_of_the_mean_size": 150.0, "mean_absolute_difference_in_changes_between_members_as_percent_of_their_mean_size": 7.7}, "HSE06 against r²SCAN+rVV10": {"on_each_member's_sign": {"agree": 4, "disagree": 3}, "on_each_pair's_order": {"agree": 19, "disagree": 0, "too_close_to_tell": 2}, "mean_difference": -88.9, "mean_absolute_difference_as_percent_of_the_mean_size": 526.2, "mean_absolute_difference_in_changes_between_members_as_percent_of_their_mean_size": 42.5}}}, {"quantity": "the α-PbO₂-type phase's energy over the rutile one's, in meV per formula unit", "methods_and_checks": ["DFT in VASP at 0 K, in small ordered cells, from structures that the learned potential PET-MAD proposed. Each functional has its own relaxations, but for HSE06, which is on the r²SCAN+rVV10 structures. Of the checks against measurements that bear on such cells, r²SCAN+rVV10 passed none and missed 1, as the members' records say. A doped cell is one arrangement in one shape of cell, either of which can decide the sign of a change. Every method here puts undoped anatase, brookite and α-PbO₂-type TiO₂ below rutile, though all three are measured to lie above it."], "members": [{"member": "Ba", "note": "The rutile cell is partly rebuilt, since its framework has 12 bonds that the ideal phase lacks. The α-PbO₂-type cell is partly rebuilt, since its framework has 9 bonds that the ideal phase lacks.", "r²SCAN+rVV10": -48.6, "PBEsol": -37.5, "LDA": -47.3, "HSE06": -35.1}, {"member": "Be", "note": "The rutile cell is partly rebuilt, since its framework has 1 bond that the ideal phase lacks. The α-PbO₂-type cell is partly rebuilt, since its framework has 1 bond that the ideal phase lacks.", "r²SCAN+rVV10": 11.8, "PBEsol": 15.0, "LDA": 6.2, "HSE06": 31.7}, {"member": "Ca", "note": "The rutile cell ends in another form in PBEsol than in r²SCAN+rVV10 and the LDA, so their values are for different structures, in which some distances differ by about 1.2 Å or more, even at one volume. The α-PbO₂-type cell is partly rebuilt, since its framework has 2 bonds that the ideal phase lacks.", "r²SCAN+rVV10": -47.2, "PBEsol": -37.0, "LDA": -48.5, "HSE06": -24.1}, {"member": "Mg", "r²SCAN+rVV10": 3.0, "PBEsol": 7.0, "LDA": -0.5, "HSE06": 21.9}, {"member": "Pb", "note": "The rutile cell is partly rebuilt, since its framework has 2 bonds that the ideal phase lacks. The α-PbO₂-type cell is partly rebuilt, since its framework has 2 bonds that the ideal phase lacks.", "r²SCAN+rVV10": -59.8, "PBEsol": -49.1, "LDA": -61.4, "HSE06": -37.0}, {"member": "Sr", "note": "The rutile cell is partly rebuilt, since its framework has 2 bonds that the ideal phase lacks. The α-PbO₂-type cell is partly rebuilt, since its framework has 4 bonds that the ideal phase lacks.", "r²SCAN+rVV10": -63.4, "PBEsol": -52.0, "LDA": -65.5, "HSE06": -40.9}, {"member": "Zn", "r²SCAN+rVV10": 8.0, "PBEsol": 13.4, "LDA": 7.3, "HSE06": 26.8}], "agreement": {"margin": 1.5, "all methods": {"on_each_member's_sign": {"agree": 6, "disagree": 0, "too_close_to_tell": 1}, "on_each_pair's_order": {"agree": 19, "disagree": 0, "too_close_to_tell": 2}}, "PBEsol against r²SCAN+rVV10": {"on_each_member's_sign": {"agree": 7, "disagree": 0}, "on_each_pair's_order": {"agree": 20, "disagree": 0, "too_close_to_tell": 1}, "mean_difference": 8.0, "mean_absolute_difference_as_percent_of_the_mean_size": 23.2, "mean_absolute_difference_in_changes_between_members_as_percent_of_their_mean_size": 10.7}, "LDA against r²SCAN+rVV10": {"on_each_member's_sign": {"agree": 6, "disagree": 0, "too_close_to_tell": 1}, "on_each_pair's_order": {"agree": 19, "disagree": 0, "too_close_to_tell": 2}, "mean_difference": -1.93, "mean_absolute_difference_as_percent_of_the_mean_size": 6.7, "mean_absolute_difference_in_changes_between_members_as_percent_of_their_mean_size": 6.6}, "HSE06 against r²SCAN+rVV10": {"on_each_member's_sign": {"agree": 7, "disagree": 0}, "on_each_pair's_order": {"agree": 20, "disagree": 0, "too_close_to_tell": 1}, "mean_difference": 19.9, "mean_absolute_difference_as_percent_of_the_mean_size": 57.7, "mean_absolute_difference_in_changes_between_members_as_percent_of_their_mean_size": 9.8}}}, {"quantity": "the brookite phase's energy over the rutile one's, in meV per formula unit", "methods_and_checks": ["DFT in VASP at 0 K, in small ordered cells, from structures that the learned potential PET-MAD proposed. Each functional has its own relaxations, but for HSE06, which is on the r²SCAN+rVV10 structures. Of the checks against measurements that bear on such cells, r²SCAN+rVV10 passed none and missed 1, as the members' records say. A doped cell is one arrangement in one shape of cell, either of which can decide the sign of a change. Every method here puts undoped anatase, brookite and α-PbO₂-type TiO₂ below rutile, though all three are measured to lie above it."], "members": [{"member": "Ba", "note": "The rutile cell is partly rebuilt, since its framework has 12 bonds that the ideal phase lacks. The brookite cell is partly rebuilt, since its framework has 7 bonds that the ideal phase lacks.", "r²SCAN+rVV10": -40.7, "PBEsol": -56.7, "LDA": -54.5, "HSE06": -64.9}, {"member": "Be", "note": "The rutile cell is partly rebuilt, since its framework has 1 bond that the ideal phase lacks. The brookite cell is partly rebuilt, since its framework has 1 bond that the ideal phase lacks.", "r²SCAN+rVV10": 2.9, "PBEsol": -18.3, "LDA": -12.1, "HSE06": -15.5}, {"member": "Ca", "note": "The rutile cell ends in another form in PBEsol than in r²SCAN+rVV10 and the LDA, so their values are for different structures, in which some distances differ by about 1.2 Å or more, even at one volume. ", "r²SCAN+rVV10": -37.4, "PBEsol": -63.7, "LDA": -50.4, "HSE06": -72.4}, {"member": "Mg", "r²SCAN+rVV10": -9.2, "PBEsol": -31.4, "LDA": -22.8, "HSE06": -33.8}, {"member": "Pb", "note": "The rutile cell is partly rebuilt, since its framework has 2 bonds that the ideal phase lacks. The brookite cell is partly rebuilt, since its framework has 2 bonds that the ideal phase lacks.", "r²SCAN+rVV10": -45.3, "PBEsol": -62.6, "LDA": -57.0, "HSE06": -65.4}, {"member": "Sr", "note": "The rutile cell is partly rebuilt, since its framework has 2 bonds that the ideal phase lacks. The brookite cell is partly rebuilt, since its framework has 4 bonds that the ideal phase lacks.", "r²SCAN+rVV10": -49.3, "PBEsol": -66.5, "LDA": -60.2, "HSE06": -70.9}, {"member": "Zn", "r²SCAN+rVV10": -6.4, "PBEsol": -28.7, "LDA": -19.4, "HSE06": -31.8}], "agreement": {"margin": 1.5, "all methods": {"on_each_member's_sign": {"agree": 6, "disagree": 1}, "on_each_pair's_order": {"agree": 17, "disagree": 2, "too_close_to_tell": 2}}, "PBEsol against r²SCAN+rVV10": {"on_each_member's_sign": {"agree": 6, "disagree": 1}, "on_each_pair's_order": {"agree": 19, "disagree": 1, "too_close_to_tell": 1}, "mean_difference": -20.4, "mean_absolute_difference_as_percent_of_the_mean_size": 74.5, "mean_absolute_difference_in_changes_between_members_as_percent_of_their_mean_size": 17.3}, "LDA against r²SCAN+rVV10": {"on_each_member's_sign": {"agree": 6, "disagree": 1}, "on_each_pair's_order": {"agree": 21, "disagree": 0}, "mean_difference": -13.0, "mean_absolute_difference_as_percent_of_the_mean_size": 47.6, "mean_absolute_difference_in_changes_between_members_as_percent_of_their_mean_size": 6.4}, "HSE06 against r²SCAN+rVV10": {"on_each_member's_sign": {"agree": 6, "disagree": 1}, "on_each_pair's_order": {"agree": 17, "disagree": 2, "too_close_to_tell": 2}, "mean_difference": -24.2, "mean_absolute_difference_as_percent_of_the_mean_size": 88.5, "mean_absolute_difference_in_changes_between_members_as_percent_of_their_mean_size": 23.8}}}]}